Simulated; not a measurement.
{"formula": "La3CuZn", "space_group": "Cmcm", "property": "orbital make-up of the electronic states", "method": {"name": "r²SCAN, with Löwdin's projections of the states", "program": "our DFT code", "known_error": "In our tests on 61 crystals, our DFT code and VASP agreed within 0.05 eV on a centre and 1 point on a share nine times in ten, but another choice of orbitals often changes a share by 10 to 60% of itself, and typically moves a centre by 0.1 eV, or by 0.3 for an early metal's d and 0.7 for a metal's p."}, "notes": ["Our DFT code projects the states on free atoms' orbitals, made orthogonal by Löwdin's method, and our own script averages over energy, so counts and shares are approximate.", "A shell's centre is the mean energy of the middle 80% of its filled states, over all its element's atoms, and its marks are the means around their 10% and 90% points. Its count includes its share of the bonds, so a formally empty shell has one too.", "In our tests against measurement (in arXiv:1505.05245 and arXiv:2007.11150), r²SCAN put the d states of Zn and Cd 1.6 to 3.2 eV too high.", "Energies are from the Fermi level, and states are counted down to −12 eV, or −17 for La 5d and Zn 3d. A shell may have gaps between its marks, so its centre is a mean and needn't be a level. Weight in a distant band can pull a mark far out, and the centre too.", "Densities of states are of both spins, and are converged to about 5%, except beside narrow peaks and in dips. Those at the Fermi level are averaged over about 0.1 eV, so beside a steep edge they take in its tail.", "The rest of the states lies in shells that aren't named, such as most elements' outer s, or in no orbital, as between the atoms. Most metals' empty p shells aren't projected on, so their neighbours' counts and shares take in part of that weight.", "The d shell of La is wide enough to take in part of the neighbours' states, so its weight in the filled states and at the Fermi level can be too high.", "The f shell of La is empty in the free atom, so its count is mixed in from other states, and its weight in the filled states and at the Fermi level depends much on the projection."], "caution": "The crystal's structure or ground state is in some doubt; see the notes after the results.", "structure": {"cell": {"a": 5.303, "b": 19.884, "c": 5.295}, "sites": [["La", "4c", 0, 0.0685, 0.25], ["La", "4c", 0, 0.2492, 0.25], ["La", "4c", 0, 0.4292, 0.25], ["Cu", "4c", 0, 0.6566, 0.25], ["Zn", "4c", 0, 0.8437, 0.25]], "relaxed_in": "r²SCAN", "starting_structure": "a calculated one from the Alexandria database"}, "values": {"filled_shells": {"La 5d": {"electrons_per_atom": 2.4, "centre_eV": -1.42, "lower_mark_eV": -3.7, "upper_mark_eV": -0.2}, "La 4f": {"electrons_per_atom": 0.1, "centre_eV": -1.02, "lower_mark_eV": -3.2, "upper_mark_eV": -0.1}, "Cu 3d": {"electrons_per_atom": 9.7, "centre_eV": -2.88, "lower_mark_eV": -3.0, "upper_mark_eV": -2.7}, "Zn 3d": {"electrons_per_atom": 9.9, "centre_eV": -7.25, "lower_mark_eV": -7.3, "upper_mark_eV": -7.2}}, "states_at_the_fermi_level_per_eV_per_atom": 0.93, "mean_states_per_eV_per_atom_in_ranges_from_the_fermi_level": {"−1.5 to 0 eV": 0.89, "−0.3 to 0 eV": 0.84, "0 to 0.3 eV": 1.06, "0 to 1.5 eV": 1.19}, "shares_at_the_fermi_level_percent": {"La 5d": 74, "La 4f": 6, "Cu 3d": 4, "the rest": 15}, "states_at_the_fermi_level_per_eV_per_atom_of_its_element": {"La 5d": 1.14, "La 4f": 0.1, "Cu 3d": 0.19, "Zn 3d": 0.019}}, "ground_state": {"method": "r²SCAN", "program": "our DFT code", "energy_above_hull_meV_per_atom": 39, "magnetic_order": "antiferromagnetic"}, "notes_on_the_results": {"notes": ["Within 1.5 eV of the Fermi level the density of states, per eV and atom and averaged over about 0.1 eV, is highest (2.20) at the upper end of that range. Within 1.5 eV of the Fermi level it is lowest (0.63) at the lower end of that range.", "The remaining notes are on the crystal's structure and ground state.", "DFT often gives a metal weak moments that the real one lacks, so this one's may not be real."]}, "run_times": {"this_property": ["Our DFT code, r²SCAN single point with density of states, 2 runs (20 atoms, 147 k-points, 676-point k-mesh for the density of states, spin-polarised): 5.2 to 6.9 min each on 16 vCPUs (AMD EPYC)."]}}